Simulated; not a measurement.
{"material": "amorphous Al₀.₈Sc₀.₂O₀.₉₁N₀.₃₉ on GaN", "family": "amorphous insulators on GaN and silicon carbide", "design": {"channel": "GaN", "host": "Al", "guest": "Sc", "share": 0.2, "nitrogen": 0.3}, "what": "one periodic stack of amorphous Al₀.₈Sc₀.₂O₀.₉₁N₀.₃₉ and GaN(0001), with two interfaces", "formula": "Al48Ga120Sc12H18N146O60", "method": "Quenched from the melt with the learned potential PET-MAD, and partly relaxed in r²SCAN with the channel's inner planes held. The barriers use this stack's line-up, HSE06 edges for the channel, and dielectric-dependent PBE0 edges for the vibrating glass. The channel is two mirrored halves, whose backs are capped with hydrogen and face each other across a gap.", "check_against_measurements": {"summary": "Barriers for holes were compared with 18 photoemission values from three groups, mostly of simple oxides on GaN. A change of insulator within one group's values was 0.63 eV off, against 1.03 eV for predicting no change, but among the metal oxides alone it was hardly better than predicting no change. Barriers for electrons failed the same check (1.6 eV off, no better than no change), and oxynitrides, the interface's own dipole and the other properties are unchecked.", "properties": {"barrier for holes": {"bar": "missed, with an error in a change of 0.63 eV, where 0.5 was allowed and predicting no change gives 1.03", "least_change_taken_as_resolved": "0.65 eV"}}, "failed": {"barrier for electrons": "an error in a change of 1.63 eV, against a bar of 0.50 and 1.60 for predicting no change"}}, "known_limit": "Against 12 measured cases on GaN and SiC, ten of this method's conduction edges were within about 0.8 eV, as often high as low. MgO's was about 3 eV too low, and that of an oxide of Al and Ti 1.5 eV too high. So a change in the barrier for electrons between insulators was no better than predicting none.", "caveats": ["By our own rule, a cell is partly crystallised if its cations' strongest Bragg peak is over half a perfect crystal's. Glassy ones have 0.15 to 0.4 of it, and some lie between.", "The hybrid's gaps of these glasses can miss those of real films by about 2 eV either way. Silica's is 9.9 eV against a measured 8.9 (Afanas'ev and Stesmans, 2000), and MgO's barriers on GaN are 2.3 eV for holes and 0.1 for electrons, against a measured 1.2 and 2.8 (Supardan and colleagues, 2019)."], "against_photoemission": "This very pair wasn't compared. In the check's Al₂O₃ on GaN, the insulator's conduction edge over the channel's valence edge is 0.13 eV above the median of 3 series of measurements (whose values span 0.8 eV), and the barrier for holes is within 0.1 eV of the median of 2 series of measurements (whose values span 0.8 eV). Nitrogen moves the valence edge, and this design may miss by another amount.", "quench_ps": 13.8, "partly_crystallised": false, "strongest_bragg_peak_of_the_cations": 0.163, "barriers_ev": {"electrons": 1.923, "holes": 0.154}, "r2scan_gap_at_one_k_point_ev": 0.701, "largest_force_left_ev_angstrom": 0.07, "structure_from_learned_potential": {"lattice_angstrom": [[9.567, 5.524, 0.0], [-9.567, 5.524, 0.0], [0.0, 0.0, 47.799]], "sites_fractional": [["Ga", 0.9998, 0.4995, 0.5898], ["Ga", 0.1648, 0.8312, 0.585], ["Ga", 0.0008, 0.0015, 0.5911], ["Ga", 0.1553, 0.3228, 0.585], ["Ga", 0.3297, 0.6662, 0.5843], ["Ga", 0.3275, 0.1583, 0.5883], ["Ga", 0.4935, 0.4935, 0.5884], ["Ga", 0.6638, 0.8309, 0.5831], ["Ga", 0.4988, 0.9976, 0.5841], ["Ga", 0.6581, 0.3324, 0.5856], ["Ga", 0.8321, 0.6676, 0.5867], ["Ga", 0.8292, 0.1732, 0.5887], ["N", 0.1629, 0.6646, 0.5729], ["N", 0.3321, 0.9974, 0.5731], ["N", 0.1637, 0.1602, 0.5736], ["N", 0.3269, 0.496, 0.5747], ["N", 0.4959, 0.8306, 0.5716], ["N", 0.489, 0.3285, 0.5733], ["N", 0.6616, 0.6604, 0.5729], ["N", 0.8337, 0.0045, 0.576], ["N", 0.6638, 0.1667, 0.5728], ["N", 0.8313, 0.4989, 0.5751], ["N", 0.9983, 0.8347, 0.5742], ["N", 0.9937, 0.3326, 0.5734], ["Ga", 0.1654, 0.6658, 0.5322], ["Ga", 0.3331, 0.0004, 0.5322], ["Ga", 0.1664, 0.165, 0.5329], ["Ga", 0.3331, 0.4991, 0.5328], ["Ga", 0.4992, 0.833, 0.5312], ["Ga", 0.498, 0.3326, 0.5326], ["Ga", 0.6659, 0.6646, 0.5323], ["Ga", 0.8355, 0.0024, 0.5335], ["Ga", 0.6673, 0.1671, 0.5322], ["Ga", 0.8338, 0.5001, 0.5333], ["Ga", 0.9994, 0.8342, 0.533], ["Ga", 0.9986, 0.3336, 0.5327], ["N", 0.0, 0.5, 0.5193], ["N", 0.1667, 0.8333, 0.5193], ["N", 0.0, 0.0, 0.5193], ["N", 0.1667, 0.3333, 0.5193], ["N", 0.3333, 0.6667, 0.5193], ["N", 0.3333, 0.1667, 0.5193], ["N", 0.5, 0.5, 0.5193], ["N", 0.6667, 0.8333, 0.5193], ["N", 0.5, 0.0, 0.5193], ["N", 0.6667, 0.3333, 0.5193], ["N", 0.8333, 0.6667, 0.5193], ["N", 0.8333, 0.1667, 0.5193], ["Ga", 0.0, 0.5, 0.4783], ["Ga", 0.1667, 0.8333, 0.4783], ["Ga", 0.0, 0.0, 0.4783], ["Ga", 0.1667, 0.3333, 0.4783], ["Ga", 0.3333, 0.6667, 0.4783], ["Ga", 0.3333, 0.1667, 0.4783], ["Ga", 0.5, 0.5, 0.4783], ["Ga", 0.6667, 0.8333, 0.4783], ["Ga", 0.5, 0.0, 0.4783], ["Ga", 0.6667, 0.3333, 0.4783], ["Ga", 0.8333, 0.6667, 0.4783], ["Ga", 0.8333, 0.1667, 0.4783], ["N", 0.1667, 0.6667, 0.4649], ["N", 0.3333, 1.0, 0.4649], ["N", 0.1667, 0.1667, 0.4649], ["N", 0.3333, 0.5, 0.4649], ["N", 0.5, 0.8333, 0.4649], ["N", 0.5, 0.3333, 0.4649], ["N", 0.6667, 0.6667, 0.4649], ["N", 0.8333, 1.0, 0.4649], ["N", 0.6667, 0.1667, 0.4649], ["N", 0.8333, 0.5, 0.4649], ["N", 0.0, 0.8333, 0.4649], ["N", 1.0, 0.3333, 0.4649], ["Ga", 0.1667, 0.6667, 0.424], ["Ga", 0.3333, 1.0, 0.424], ["Ga", 0.1667, 0.1667, 0.424], ["Ga", 0.3333, 0.5, 0.424], ["Ga", 0.5, 0.8333, 0.424], ["Ga", 0.5, 0.3333, 0.424], ["Ga", 0.6667, 0.6667, 0.424], ["Ga", 0.8333, 1.0, 0.424], ["Ga", 0.6667, 0.1667, 0.424], ["Ga", 0.8333, 0.5, 0.424], ["Ga", 0.0, 0.8333, 0.424], ["Ga", 1.0, 0.3333, 0.424], ["N", 0.0, 0.5, 0.4106], ["N", 0.1667, 0.8333, 0.4106], ["N", 0.0, 0.0, 0.4106], ["N", 0.1667, 0.3333, 0.4106], ["N", 0.3333, 0.6667, 0.4106], ["N", 0.3333, 0.1667, 0.4106], ["N", 0.5, 0.5, 0.4106], ["N", 0.6667, 0.8333, 0.4106], ["N", 0.5, 0.0, 0.4106], ["N", 0.6667, 0.3333, 0.4106], ["N", 0.8333, 0.6667, 0.4106], ["N", 0.8333, 0.1667, 0.4106], ["Ga", 0.0, 0.5, 0.3697], ["Ga", 0.1667, 0.8333, 0.3697], ["Ga", 0.0, 0.0, 0.3697], ["Ga", 0.1667, 0.3333, 0.3697], ["Ga", 0.3333, 0.6667, 0.3697], ["Ga", 0.3333, 0.1667, 0.3697], ["Ga", 0.5, 0.5, 0.3697], ["Ga", 0.6667, 0.8333, 0.3697], ["Ga", 0.5, 0.0, 0.3697], ["Ga", 0.6667, 0.3333, 0.3697], ["Ga", 0.8333, 0.6667, 0.3697], ["Ga", 0.8333, 0.1667, 0.3697], ["N", 0.1667, 0.6667, 0.3563], ["N", 0.3333, 1.0, 0.3563], ["N", 0.1667, 0.1667, 0.3563], ["N", 0.3333, 0.5, 0.3563], ["N", 0.5, 0.8333, 0.3563], ["N", 0.5, 0.3333, 0.3563], ["N", 0.6667, 0.6667, 0.3563], ["N", 0.8333, 1.0, 0.3563], ["N", 0.6667, 0.1667, 0.3563], ["N", 0.8333, 0.5, 0.3563], ["N", 0.0, 0.8333, 0.3563], ["N", 1.0, 0.3333, 0.3563], ["H", 0.3333, 1.0, 0.3349], ["H", 0.1667, 0.1667, 0.3349], ["H", 0.3333, 0.5, 0.3349], ["H", 0.5, 0.8333, 0.3349], ["H", 0.6667, 0.6667, 0.3349], ["H", 0.6667, 0.1667, 0.3349], ["H", 0.8333, 0.5, 0.3349], ["H", 0.0, 0.8333, 0.3349], ["H", 1.0, 0.3333, 0.3349], ["Ga", 0.0064, 0.5088, 0.0014], ["Ga", 0.1796, 0.8437, 0.0008], ["Ga", 0.0111, 0.0078, 0.0009], ["Ga", 0.1775, 0.3421, 0.9944], ["Ga", 0.3405, 0.6804, 0.0026], ["Ga", 0.3408, 0.174, 0.0016], ["Ga", 0.5042, 0.5098, 0.0022], ["Ga", 0.6759, 0.8405, 0.9997], ["Ga", 0.5089, 0.0107, 0.9989], ["Ga", 0.6697, 0.3437, 0.9971], ["Ga", 0.8438, 0.6734, 0.0025], ["Ga", 0.8441, 0.1738, 0.9983], ["N", 0.1711, 0.6736, 0.0145], ["N", 0.3429, 0.0073, 0.0149], ["N", 0.1711, 0.1782, 0.0132], ["N", 0.3337, 0.5069, 0.0132], ["N", 0.5123, 0.8432, 0.0137], ["N", 0.5082, 0.3435, 0.0143], ["N", 0.6765, 0.6759, 0.014], ["N", 0.841, 0.0068, 0.0125], ["N", 0.6781, 0.179, 0.011], ["N", 0.8371, 0.503, 0.0135], ["N", 0.0096, 0.841, 0.0141], ["N", 0.0101, 0.3414, 0.0114], ["Ga", 0.1669, 0.6676, 0.0551], ["Ga", 0.3347, 0.0008, 0.0548], ["Ga", 0.1677, 0.1694, 0.0539], ["Ga", 0.3318, 0.4993, 0.0541], ["Ga", 0.5023, 0.8354, 0.0545], ["Ga", 0.5016, 0.3342, 0.0545], ["Ga", 0.6677, 0.668, 0.0548], ["Ga", 0.8343, 0.001, 0.054], ["Ga", 0.6683, 0.1689, 0.0531], ["Ga", 0.8327, 0.4991, 0.0544], ["Ga", 0.0017, 0.8348, 0.0548], ["Ga", 0.0024, 0.334, 0.0533], ["N", 0.0, 0.5, 0.0677], ["N", 0.1667, 0.8333, 0.0677], ["N", 0.0, 0.0, 0.0677], ["N", 0.1667, 0.3333, 0.0677], ["N", 0.3333, 0.6667, 0.0677], ["N", 0.3333, 0.1667, 0.0677], ["N", 0.5, 0.5, 0.0677], ["N", 0.6667, 0.8333, 0.0677], ["N", 0.5, 0.0, 0.0677], ["N", 0.6667, 0.3333, 0.0677], ["N", 0.8333, 0.6667, 0.0677], ["N", 0.8333, 0.1667, 0.0677], ["Ga", 0.0, 0.5, 0.1087], ["Ga", 0.1667, 0.8333, 0.1087], ["Ga", 0.0, 0.0, 0.1087], ["Ga", 0.1667, 0.3333, 0.1087], ["Ga", 0.3333, 0.6667, 0.1087], ["Ga", 0.3333, 0.1667, 0.1087], ["Ga", 0.5, 0.5, 0.1087], ["Ga", 0.6667, 0.8333, 0.1087], ["Ga", 0.5, 0.0, 0.1087], ["Ga", 0.6667, 0.3333, 0.1087], ["Ga", 0.8333, 0.6667, 0.1087], ["Ga", 0.8333, 0.1667, 0.1087], ["N", 0.1667, 0.6667, 0.1221], ["N", 0.3333, 1.0, 0.1221], ["N", 0.1667, 0.1667, 0.1221], ["N", 0.3333, 0.5, 0.1221], ["N", 0.5, 0.8333, 0.1221], ["N", 0.5, 0.3333, 0.1221], ["N", 0.6667, 0.6667, 0.1221], ["N", 0.8333, 1.0, 0.1221], ["N", 0.6667, 0.1667, 0.1221], ["N", 0.8333, 0.5, 0.1221], ["N", 0.0, 0.8333, 0.1221], ["N", 1.0, 0.3333, 0.1221], ["Ga", 0.1667, 0.6667, 0.163], ["Ga", 0.3333, 1.0, 0.163], ["Ga", 0.1667, 0.1667, 0.163], ["Ga", 0.3333, 0.5, 0.163], ["Ga", 0.5, 0.8333, 0.163], ["Ga", 0.5, 0.3333, 0.163], ["Ga", 0.6667, 0.6667, 0.163], ["Ga", 0.8333, 1.0, 0.163], ["Ga", 0.6667, 0.1667, 0.163], ["Ga", 0.8333, 0.5, 0.163], ["Ga", 0.0, 0.8333, 0.163], ["Ga", 1.0, 0.3333, 0.163], ["N", 0.0, 0.5, 0.1764], ["N", 0.1667, 0.8333, 0.1764], ["N", 0.0, 0.0, 0.1764], ["N", 0.1667, 0.3333, 0.1764], ["N", 0.3333, 0.6667, 0.1764], ["N", 0.3333, 0.1667, 0.1764], ["N", 0.5, 0.5, 0.1764], ["N", 0.6667, 0.8333, 0.1764], ["N", 0.5, 0.0, 0.1764], ["N", 0.6667, 0.3333, 0.1764], ["N", 0.8333, 0.6667, 0.1764], ["N", 0.8333, 0.1667, 0.1764], ["Ga", 0.0, 0.5, 0.2173], ["Ga", 0.1667, 0.8333, 0.2173], ["Ga", 0.0, 0.0, 0.2173], ["Ga", 0.1667, 0.3333, 0.2173], ["Ga", 0.3333, 0.6667, 0.2173], ["Ga", 0.3333, 0.1667, 0.2173], ["Ga", 0.5, 0.5, 0.2173], ["Ga", 0.6667, 0.8333, 0.2173], ["Ga", 0.5, 0.0, 0.2173], ["Ga", 0.6667, 0.3333, 0.2173], ["Ga", 0.8333, 0.6667, 0.2173], ["Ga", 0.8333, 0.1667, 0.2173], ["N", 0.1667, 0.6667, 0.2307], ["N", 0.3333, 1.0, 0.2307], ["N", 0.1667, 0.1667, 0.2307], ["N", 0.3333, 0.5, 0.2307], ["N", 0.5, 0.8333, 0.2307], ["N", 0.5, 0.3333, 0.2307], ["N", 0.6667, 0.6667, 0.2307], ["N", 0.8333, 1.0, 0.2307], ["N", 0.6667, 0.1667, 0.2307], ["N", 0.8333, 0.5, 0.2307], ["N", 0.0, 0.8333, 0.2307], ["N", 1.0, 0.3333, 0.2307], ["H", 0.3333, 1.0, 0.2521], ["H", 0.1667, 0.1667, 0.2521], ["H", 0.3333, 0.5, 0.2521], ["H", 0.5, 0.8333, 0.2521], ["H", 0.6667, 0.6667, 0.2521], ["H", 0.6667, 0.1667, 0.2521], ["H", 0.8333, 0.5, 0.2521], ["H", 0.0, 0.8333, 0.2521], ["H", 1.0, 0.3333, 0.2521], ["O", 0.8887, 0.9861, 0.8434], ["O", 0.8125, 0.8272, 0.7168], ["O", 0.9253, 0.5157, 0.8302], ["O", 0.7301, 0.0229, 0.6999], ["O", 0.1941, 0.6914, 0.677], ["N", 0.0315, 0.835, 0.6749], ["Al", 0.9999, 0.9317, 0.7057], ["Al", 0.6033, 0.2205, 0.7582], ["Al", 0.8684, 0.5162, 0.746], ["O", 0.7201, 0.8339, 0.9599], ["O", 0.82, 0.7021, 0.8573], ["O", 0.5088, 0.7665, 0.7692], ["N", 0.4658, 0.2629, 0.7683], ["Al", 0.1278, 0.3328, 0.7982], ["N", 0.7081, 0.3763, 0.8889], ["Sc", 0.797, 0.4793, 0.9233], ["O", 0.3363, 0.688, 0.626], ["Al", 0.0238, 0.6909, 0.948], ["O", 0.5958, 0.6841, 0.8202], ["Al", 0.7738, 0.3989, 0.8119], ["O", 0.5566, 0.6382, 0.7087], ["N", 0.3775, 0.583, 0.9101], ["Al", 0.5903, 0.0693, 0.7021], ["O", 0.7876, 0.5546, 0.7172], ["O", 0.0331, 0.0034, 0.9609], ["Al", 0.4467, 0.8811, 0.7544], ["N", 0.5139, 0.4806, 0.8664], ["O", 0.1389, 0.5624, 0.8747], ["Al", 0.2013, 0.0213, 0.95], ["O", 0.6499, 0.3742, 0.9583], ["Al", 0.9243, 0.364, 0.6503], ["O", 0.8982, 0.1813, 0.9599], ["N", 0.4903, 0.4917, 0.6292], ["O", 0.5386, 0.3971, 0.6869], ["Sc", 0.8799, 0.9986, 0.9399], ["N", 0.6633, 0.2143, 0.8251], ["Al", 0.1763, 0.6788, 0.6398], ["O", 0.1942, 0.4919, 0.7793], ["Al", 0.0833, 0.1845, 0.6544], ["O", 0.505, 0.9961, 0.9616], ["Sc", 0.4533, 0.2864, 0.6501], ["N", 0.2902, 0.6314, 0.7296], ["Al", 0.6679, 0.3422, 0.6922], ["Sc", 0.1147, 0.8882, 0.7645], ["Al", 0.6558, 0.7541, 0.7844], ["O", 0.9184, 0.2869, 0.8628], ["Al", 0.8206, 0.8572, 0.8699], ["O", 0.3104, 0.1129, 0.6277], ["O", 0.301, 0.3782, 0.7248], ["Sc", 0.3187, 0.3226, 0.854], ["Al", 0.3101, 0.9868, 0.8884], ["Al", 0.3549, 0.7317, 0.6969], ["N", 0.5714, 0.1674, 0.6723], ["Sc", 0.2948, 0.464, 0.6417], ["N", 0.0209, 0.0026, 0.631], ["N", 0.1371, 0.0053, 0.8027], ["N", 0.6152, 0.5958, 0.7628], ["Al", 0.3675, 0.5706, 0.9492], ["O", 0.732, 0.7717, 0.6652], ["Sc", 0.1529, 0.6274, 0.7585], ["Al", 0.0027, 0.3617, 0.9461], ["Al", 0.53, 0.341, 0.8879], ["O", 0.6224, 0.9468, 0.8238], ["N", 0.9792, 0.6747, 0.9109], ["Al", 0.554, 0.041, 0.8061], ["O", 0.3888, 0.0069, 0.8233], ["O", 0.0265, 0.2365, 0.7284], ["Al", 0.0994, 0.3934, 0.8636], ["O", 0.661, 0.4744, 0.8149], ["Sc", 0.8068, 0.1251, 0.8365], ["Al", 0.2102, 0.9488, 0.831], ["Al", 0.6456, 0.6599, 0.6361], ["N", 0.5054, 0.5295, 0.9629], ["Al", 0.6559, 0.5832, 0.8405], ["Al", 0.7872, 0.2648, 0.888], ["Al", 0.4205, 0.4591, 0.6963], ["O", 0.6045, 0.2916, 0.6223], ["N", 0.3778, 0.8669, 0.9066], ["N", 0.1866, 0.8462, 0.9606], ["Al", 0.1609, 0.9604, 0.6425], ["O", 0.8959, 0.3469, 0.918], ["O", 0.3804, 0.2501, 0.8229], ["Al", 0.9012, 0.8398, 0.6507], ["Sc", 0.139, 0.4329, 0.7086], ["Al", 0.1657, 0.2063, 0.7396], ["Al", 0.4768, 0.3469, 0.9511], ["Al", 0.3599, 0.8603, 0.9463], ["Al", 0.5031, 0.831, 0.6376], ["O", 0.2739, 0.2883, 0.6653], ["Al", 0.7014, 0.6497, 0.7285], ["O", 0.1942, 0.9943, 0.9139], ["O", 0.675, 0.6076, 0.9164], ["N", 0.7547, 0.396, 0.7721], ["O", 0.6842, 0.0811, 0.883], ["O", 0.8525, 0.6698, 0.9627], ["Al", 0.6292, 0.1604, 0.6379], ["O", 0.8355, 0.4334, 0.673], ["Sc", 0.9807, 0.6261, 0.8638], ["N", 0.1442, 0.8639, 0.8647], ["O", 0.4162, 0.3437, 0.9161], ["O", 0.8147, 0.6953, 0.6249], ["N", 0.4113, 0.1649, 0.873], ["Al", 0.6057, 0.4399, 0.7785], ["O", 0.1765, 0.8268, 0.6248], ["O", 0.0028, 0.5095, 0.7246], ["Al", 0.3087, 0.1862, 0.7894], ["O", 0.3223, 0.5366, 0.6805], ["O", 0.1358, 0.2991, 0.6232], ["Al", 0.0408, 0.8549, 0.8981], ["N", 0.3392, 0.1816, 0.9633], ["O", 0.1757, 0.3143, 0.8853], ["O", 0.4116, 0.7781, 0.8594], ["N", 0.5649, 0.049, 0.7692], ["Sc", 0.389, 0.5604, 0.755], ["O", 0.621, 0.7943, 0.6208], ["O", 0.9856, 0.054, 0.6834], ["O", 0.9193, 0.9188, 0.9021], ["O", 0.1919, 0.3816, 0.8333], ["Al", 0.6885, 0.6606, 0.9508], ["O", 0.965, 0.1769, 0.8056], ["Al", 0.5507, 0.6177, 0.8938], ["Al", 0.9147, 0.1505, 0.6993], ["O", 0.4527, 0.9071, 0.7164], ["O", 0.3495, 0.7056, 0.9632], ["Al", 0.5474, 0.9103, 0.8866], ["O", 0.2083, 0.2607, 0.7762], ["N", 0.636, 0.8008, 0.8779], ["N", 0.0071, 0.2959, 0.6738], ["O", 0.8314, 0.8786, 0.787], ["O", 0.657, 0.2346, 0.722], ["Sc", 0.9787, 0.6231, 0.6898], ["Al", 0.9594, 0.0054, 0.8081], ["Al", 0.4896, 0.1841, 0.8381], ["N", 0.0362, 0.5144, 0.6283], ["N", 0.19, 0.3938, 0.9516], ["N", 0.1198, 0.0228, 0.7347], ["O", 0.511, 0.8114, 0.6736], ["Al", 0.304, 0.6824, 0.8887], ["O", 0.2704, 0.8334, 0.7655], ["O", 0.8062, 0.2157, 0.6274], ["Al", 0.5558, 0.7881, 0.8417], ["Al", 0.2734, 0.3811, 0.9154], ["Al", 0.6695, 0.827, 0.694], ["O", 0.5277, 0.9885, 0.6233], ["O", 0.0008, 0.5189, 0.9613], ["O", 0.9924, 0.6819, 0.7597]]}, "structure_after_r2scan": {"lattice_angstrom": [[9.567, 5.524, 0.0], [-9.567, 5.524, 0.0], [0.0, 0.0, 47.799]], "sites_fractional": [["Ga", 0.998, 0.4956, 0.5901], ["Ga", 0.1637, 0.8273, 0.5854], ["Ga", 0.9994, 0.9975, 0.5911], ["Ga", 0.1528, 0.3189, 0.5851], ["Ga", 0.3279, 0.6623, 0.585], ["Ga", 0.3261, 0.1538, 0.5885], ["Ga", 0.4916, 0.4897, 0.5887], ["Ga", 0.6618, 0.8273, 0.5837], ["Ga", 0.4974, 0.9939, 0.5846], ["Ga", 0.6559, 0.3283, 0.5861], ["Ga", 0.8304, 0.6645, 0.5869], ["Ga", 0.8274, 0.1701, 0.5889], ["N", 0.1618, 0.6611, 0.573], ["N", 0.3309, 0.9935, 0.5731], ["N", 0.1629, 0.1569, 0.5736], ["N", 0.325, 0.4927, 0.5746], ["N", 0.4942, 0.8271, 0.5718], ["N", 0.4875, 0.3249, 0.5734], ["N", 0.6604, 0.6579, 0.5729], ["N", 0.8318, 0.0009, 0.5761], ["N", 0.6619, 0.163, 0.5729], ["N", 0.829, 0.4955, 0.5752], ["N", 0.9974, 0.8311, 0.5742], ["N", 0.9917, 0.3292, 0.5733], ["Ga", 0.1654, 0.6655, 0.5325], ["Ga", 0.3331, 0.0, 0.5324], ["Ga", 0.1664, 0.1646, 0.5331], ["Ga", 0.3328, 0.4988, 0.5331], ["Ga", 0.499, 0.8327, 0.5315], ["Ga", 0.4978, 0.3322, 0.5329], ["Ga", 0.6658, 0.6644, 0.5325], ["Ga", 0.835, 0.002, 0.5338], ["Ga", 0.6671, 0.1667, 0.5325], ["Ga", 0.8335, 0.4996, 0.5336], ["Ga", 0.9993, 0.8338, 0.5332], ["Ga", 0.9983, 0.3333, 0.5329], ["N", 0.0, 0.5, 0.5193], ["N", 0.1667, 0.8333, 0.5193], ["N", 0.0, 0.0, 0.5193], ["N", 0.1667, 0.3333, 0.5193], ["N", 0.3333, 0.6667, 0.5193], ["N", 0.3333, 0.1667, 0.5193], ["N", 0.5, 0.5, 0.5193], ["N", 0.6667, 0.8333, 0.5193], ["N", 0.5, 0.0, 0.5193], ["N", 0.6667, 0.3333, 0.5193], ["N", 0.8333, 0.6667, 0.5193], ["N", 0.8333, 0.1667, 0.5193], ["Ga", 0.0, 0.5, 0.4783], ["Ga", 0.1667, 0.8333, 0.4783], ["Ga", 0.0, 0.0, 0.4783], ["Ga", 0.1667, 0.3333, 0.4783], ["Ga", 0.3333, 0.6667, 0.4783], ["Ga", 0.3333, 0.1667, 0.4783], ["Ga", 0.5, 0.5, 0.4783], ["Ga", 0.6667, 0.8333, 0.4783], ["Ga", 0.5, 0.0, 0.4783], ["Ga", 0.6667, 0.3333, 0.4783], ["Ga", 0.8333, 0.6667, 0.4783], ["Ga", 0.8333, 0.1667, 0.4783], ["N", 0.1667, 0.6667, 0.4649], ["N", 0.3333, 1.0, 0.4649], ["N", 0.1667, 0.1667, 0.4649], ["N", 0.3333, 0.5, 0.4649], ["N", 0.5, 0.8333, 0.4649], ["N", 0.5, 0.3333, 0.4649], ["N", 0.6667, 0.6667, 0.4649], ["N", 0.8333, 1.0, 0.4649], ["N", 0.6667, 0.1667, 0.4649], ["N", 0.8333, 0.5, 0.4649], ["N", 0.0, 0.8333, 0.4649], ["N", 1.0, 0.3333, 0.4649], ["Ga", 0.1667, 0.6667, 0.424], ["Ga", 0.3333, 1.0, 0.424], ["Ga", 0.1667, 0.1667, 0.424], ["Ga", 0.3333, 0.5, 0.424], ["Ga", 0.5, 0.8333, 0.424], ["Ga", 0.5, 0.3333, 0.424], ["Ga", 0.6667, 0.6667, 0.424], ["Ga", 0.8333, 1.0, 0.424], ["Ga", 0.6667, 0.1667, 0.424], ["Ga", 0.8333, 0.5, 0.424], ["Ga", 0.0, 0.8333, 0.424], ["Ga", 1.0, 0.3333, 0.424], ["N", 0.0, 0.5, 0.4106], ["N", 0.1667, 0.8333, 0.4106], ["N", 0.0, 0.0, 0.4106], ["N", 0.1667, 0.3333, 0.4106], ["N", 0.3333, 0.6667, 0.4106], ["N", 0.3333, 0.1667, 0.4106], ["N", 0.5, 0.5, 0.4106], ["N", 0.6667, 0.8333, 0.4106], ["N", 0.5, 0.0, 0.4106], ["N", 0.6667, 0.3333, 0.4106], ["N", 0.8333, 0.6667, 0.4106], ["N", 0.8333, 0.1667, 0.4106], ["Ga", 0.0, 0.5, 0.3697], ["Ga", 0.1667, 0.8333, 0.3697], ["Ga", 0.0, 0.0, 0.3697], ["Ga", 0.1667, 0.3333, 0.3697], ["Ga", 0.3333, 0.6667, 0.3697], ["Ga", 0.3333, 0.1667, 0.3697], ["Ga", 0.5, 0.5, 0.3697], ["Ga", 0.6667, 0.8333, 0.3697], ["Ga", 0.5, 0.0, 0.3697], ["Ga", 0.6667, 0.3333, 0.3697], ["Ga", 0.8333, 0.6667, 0.3697], ["Ga", 0.8333, 0.1667, 0.3697], ["N", 0.1667, 0.6667, 0.3563], ["N", 0.3333, 1.0, 0.3563], ["N", 0.1667, 0.1667, 0.3563], ["N", 0.3333, 0.5, 0.3563], ["N", 0.5, 0.8333, 0.3563], ["N", 0.5, 0.3333, 0.3563], ["N", 0.6667, 0.6667, 0.3563], ["N", 0.8333, 1.0, 0.3563], ["N", 0.6667, 0.1667, 0.3563], ["N", 0.8333, 0.5, 0.3563], ["N", 0.0, 0.8333, 0.3563], ["N", 1.0, 0.3333, 0.3563], ["H", 0.3333, 1.0, 0.3349], ["H", 0.1667, 0.1667, 0.3349], ["H", 0.3333, 0.5, 0.3349], ["H", 0.5, 0.8333, 0.3349], ["H", 0.6667, 0.6667, 0.3349], ["H", 0.6667, 0.1667, 0.3349], ["H", 0.8333, 0.5, 0.3349], ["H", 0.0, 0.8333, 0.3349], ["H", 1.0, 0.3333, 0.3349], ["Ga", 0.0047, 0.5063, 0.0012], ["Ga", 0.1778, 0.8413, 0.0007], ["Ga", 0.0095, 0.0059, 0.0004], ["Ga", 0.1757, 0.3401, 0.9943], ["Ga", 0.3391, 0.6782, 0.0024], ["Ga", 0.3389, 0.171, 0.0014], ["Ga", 0.5025, 0.5074, 0.0021], ["Ga", 0.6746, 0.838, 0.9994], ["Ga", 0.5068, 0.008, 0.9987], ["Ga", 0.6684, 0.3419, 0.9972], ["Ga", 0.8425, 0.6716, 0.0023], ["Ga", 0.8424, 0.171, 0.9982], ["N", 0.1698, 0.6715, 0.0144], ["N", 0.3414, 0.0049, 0.0149], ["N", 0.1695, 0.176, 0.0131], ["N", 0.3325, 0.5052, 0.0132], ["N", 0.5112, 0.8411, 0.0136], ["N", 0.5065, 0.341, 0.0143], ["N", 0.6752, 0.6738, 0.0139], ["N", 0.8398, 0.0045, 0.0124], ["N", 0.6765, 0.1768, 0.0109], ["N", 0.8361, 0.5015, 0.0136], ["N", 0.0081, 0.8396, 0.014], ["N", 0.0084, 0.3391, 0.0114], ["Ga", 0.1668, 0.6674, 0.0549], ["Ga", 0.3346, 0.0005, 0.0547], ["Ga", 0.1671, 0.1691, 0.0538], ["Ga", 0.3315, 0.4991, 0.054], ["Ga", 0.5022, 0.8352, 0.0543], ["Ga", 0.5013, 0.3339, 0.0544], ["Ga", 0.6676, 0.6679, 0.0546], ["Ga", 0.8341, 0.0006, 0.0538], ["Ga", 0.668, 0.1685, 0.0529], ["Ga", 0.8326, 0.4989, 0.0543], ["Ga", 0.0016, 0.8347, 0.0546], ["Ga", 0.0022, 0.3338, 0.0531], ["N", 0.0, 0.5, 0.0677], ["N", 0.1667, 0.8333, 0.0677], ["N", 0.0, 0.0, 0.0677], ["N", 0.1667, 0.3333, 0.0677], ["N", 0.3333, 0.6667, 0.0677], ["N", 0.3333, 0.1667, 0.0677], ["N", 0.5, 0.5, 0.0677], ["N", 0.6667, 0.8333, 0.0677], ["N", 0.5, 0.0, 0.0677], ["N", 0.6667, 0.3333, 0.0677], ["N", 0.8333, 0.6667, 0.0677], ["N", 0.8333, 0.1667, 0.0677], ["Ga", 0.0, 0.5, 0.1087], ["Ga", 0.1667, 0.8333, 0.1087], ["Ga", 0.0, 0.0, 0.1087], ["Ga", 0.1667, 0.3333, 0.1087], ["Ga", 0.3333, 0.6667, 0.1087], ["Ga", 0.3333, 0.1667, 0.1087], ["Ga", 0.5, 0.5, 0.1087], ["Ga", 0.6667, 0.8333, 0.1087], ["Ga", 0.5, 0.0, 0.1087], ["Ga", 0.6667, 0.3333, 0.1087], ["Ga", 0.8333, 0.6667, 0.1087], ["Ga", 0.8333, 0.1667, 0.1087], ["N", 0.1667, 0.6667, 0.1221], ["N", 0.3333, 1.0, 0.1221], ["N", 0.1667, 0.1667, 0.1221], ["N", 0.3333, 0.5, 0.1221], ["N", 0.5, 0.8333, 0.1221], ["N", 0.5, 0.3333, 0.1221], ["N", 0.6667, 0.6667, 0.1221], ["N", 0.8333, 1.0, 0.1221], ["N", 0.6667, 0.1667, 0.1221], ["N", 0.8333, 0.5, 0.1221], ["N", 0.0, 0.8333, 0.1221], ["N", 1.0, 0.3333, 0.1221], ["Ga", 0.1667, 0.6667, 0.163], ["Ga", 0.3333, 1.0, 0.163], ["Ga", 0.1667, 0.1667, 0.163], ["Ga", 0.3333, 0.5, 0.163], ["Ga", 0.5, 0.8333, 0.163], ["Ga", 0.5, 0.3333, 0.163], ["Ga", 0.6667, 0.6667, 0.163], ["Ga", 0.8333, 1.0, 0.163], ["Ga", 0.6667, 0.1667, 0.163], ["Ga", 0.8333, 0.5, 0.163], ["Ga", 0.0, 0.8333, 0.163], ["Ga", 1.0, 0.3333, 0.163], ["N", 0.0, 0.5, 0.1764], ["N", 0.1667, 0.8333, 0.1764], ["N", 0.0, 0.0, 0.1764], ["N", 0.1667, 0.3333, 0.1764], ["N", 0.3333, 0.6667, 0.1764], ["N", 0.3333, 0.1667, 0.1764], ["N", 0.5, 0.5, 0.1764], ["N", 0.6667, 0.8333, 0.1764], ["N", 0.5, 0.0, 0.1764], ["N", 0.6667, 0.3333, 0.1764], ["N", 0.8333, 0.6667, 0.1764], ["N", 0.8333, 0.1667, 0.1764], ["Ga", 0.0, 0.5, 0.2173], ["Ga", 0.1667, 0.8333, 0.2173], ["Ga", 0.0, 0.0, 0.2173], ["Ga", 0.1667, 0.3333, 0.2173], ["Ga", 0.3333, 0.6667, 0.2173], ["Ga", 0.3333, 0.1667, 0.2173], ["Ga", 0.5, 0.5, 0.2173], ["Ga", 0.6667, 0.8333, 0.2173], ["Ga", 0.5, 0.0, 0.2173], ["Ga", 0.6667, 0.3333, 0.2173], ["Ga", 0.8333, 0.6667, 0.2173], ["Ga", 0.8333, 0.1667, 0.2173], ["N", 0.1667, 0.6667, 0.2307], ["N", 0.3333, 1.0, 0.2307], ["N", 0.1667, 0.1667, 0.2307], ["N", 0.3333, 0.5, 0.2307], ["N", 0.5, 0.8333, 0.2307], ["N", 0.5, 0.3333, 0.2307], ["N", 0.6667, 0.6667, 0.2307], ["N", 0.8333, 1.0, 0.2307], ["N", 0.6667, 0.1667, 0.2307], ["N", 0.8333, 0.5, 0.2307], ["N", 0.0, 0.8333, 0.2307], ["N", 1.0, 0.3333, 0.2307], ["H", 0.3333, 1.0, 0.2521], ["H", 0.1667, 0.1667, 0.2521], ["H", 0.3333, 0.5, 0.2521], ["H", 0.5, 0.8333, 0.2521], ["H", 0.6667, 0.6667, 0.2521], ["H", 0.6667, 0.1667, 0.2521], ["H", 0.8333, 0.5, 0.2521], ["H", 0.0, 0.8333, 0.2521], ["H", 1.0, 0.3333, 0.2521], ["O", 0.8858, 0.9771, 0.8435], ["O", 0.8137, 0.8212, 0.7172], ["O", 0.9215, 0.5058, 0.8307], ["O", 0.7272, 0.0154, 0.7], ["O", 0.1914, 0.6793, 0.6774], ["N", 0.0307, 0.8279, 0.6749], ["Al", 0.0001, 0.9255, 0.7059], ["Al", 0.6006, 0.2115, 0.7591], ["Al", 0.8649, 0.5069, 0.7463], ["O", 0.7184, 0.8304, 0.9598], ["O", 0.8138, 0.6921, 0.8575], ["O", 0.5033, 0.7565, 0.7698], ["N", 0.4628, 0.2532, 0.7687], ["Al", 0.1224, 0.3237, 0.7984], ["N", 0.7044, 0.3682, 0.8893], ["Sc", 0.7935, 0.4724, 0.9234], ["O", 0.3319, 0.6813, 0.626], ["Al", 0.0203, 0.6863, 0.9478], ["O", 0.5892, 0.6736, 0.8206], ["Al", 0.7699, 0.3889, 0.8125], ["O", 0.5589, 0.6362, 0.7098], ["N", 0.373, 0.5754, 0.9101], ["Al", 0.5873, 0.0627, 0.703], ["O", 0.7829, 0.5448, 0.7174], ["O", 0.029, 0.9991, 0.9606], ["Al", 0.4461, 0.8747, 0.7553], ["N", 0.5079, 0.4704, 0.8665], ["O", 0.1327, 0.5521, 0.875], ["Al", 0.1971, 0.0163, 0.9497], ["O", 0.6468, 0.3709, 0.9586], ["Al", 0.9215, 0.3566, 0.6505], ["O", 0.895, 0.1757, 0.9599], ["N", 0.4862, 0.4841, 0.6292], ["O", 0.5346, 0.3904, 0.687], ["Sc", 0.8758, 0.9933, 0.9389], ["N", 0.6598, 0.2044, 0.8257], ["Al", 0.1722, 0.6712, 0.6404], ["O", 0.1876, 0.4829, 0.7797], ["Al", 0.0755, 0.1718, 0.6539], ["O", 0.5009, 0.9914, 0.9615], ["Sc", 0.448, 0.2762, 0.6508], ["N", 0.287, 0.6197, 0.7296], ["Al", 0.6642, 0.3348, 0.6929], ["Sc", 0.1152, 0.8826, 0.7645], ["Al", 0.6505, 0.7443, 0.785], ["O", 0.9126, 0.2747, 0.8634], ["Al", 0.8152, 0.8478, 0.8698], ["O", 0.3078, 0.1029, 0.6273], ["O", 0.3026, 0.3711, 0.7255], ["Sc", 0.3123, 0.3102, 0.8545], ["Al", 0.3056, 0.9777, 0.8883], ["Al", 0.3535, 0.7271, 0.6979], ["N", 0.5666, 0.1595, 0.6729], ["Sc", 0.2877, 0.4486, 0.6428], ["N", 0.0177, 0.9941, 0.6308], ["N", 0.1343, 0.9981, 0.8026], ["N", 0.6116, 0.5864, 0.7635], ["Al", 0.3641, 0.5658, 0.949], ["O", 0.729, 0.766, 0.6655], ["Sc", 0.1497, 0.6197, 0.7583], ["Al", 1.0, 0.3564, 0.9461], ["Al", 0.5255, 0.332, 0.8881], ["O", 0.6184, 0.9377, 0.8244], ["N", 0.9765, 0.6687, 0.9109], ["Al", 0.5506, 0.0322, 0.8065], ["O", 0.3856, 0.9987, 0.8235], ["O", 0.0277, 0.2281, 0.728], ["Al", 0.0933, 0.3833, 0.8639], ["O", 0.6554, 0.4625, 0.8156], ["Sc", 0.8042, 0.1168, 0.8362], ["Al", 0.2075, 0.9428, 0.8311], ["Al", 0.6414, 0.6528, 0.6368], ["N", 0.5024, 0.5252, 0.9628], ["Al", 0.6502, 0.5729, 0.8407], ["Al", 0.7819, 0.2548, 0.8886], ["Al", 0.427, 0.46, 0.6984], ["O", 0.5985, 0.2817, 0.6223], ["N", 0.3719, 0.8579, 0.9067], ["N", 0.1833, 0.8417, 0.9606], ["Al", 0.1576, 0.9523, 0.643], ["O", 0.8931, 0.3399, 0.9181], ["O", 0.3749, 0.2405, 0.8233], ["Al", 0.8983, 0.8331, 0.6512], ["Sc", 0.1383, 0.4238, 0.7087], ["Al", 0.1668, 0.1996, 0.7399], ["Al", 0.4736, 0.3421, 0.9511], ["Al", 0.3562, 0.8554, 0.9461], ["Al", 0.498, 0.8226, 0.6382], ["O", 0.2641, 0.2689, 0.6636], ["Al", 0.703, 0.6457, 0.7297], ["O", 0.1898, 0.9878, 0.9137], ["O", 0.6714, 0.6021, 0.9164], ["N", 0.7527, 0.3877, 0.7727], ["O", 0.6786, 0.0713, 0.8849], ["O", 0.8498, 0.6662, 0.9627], ["Al", 0.6251, 0.1531, 0.6385], ["O", 0.8314, 0.4242, 0.6733], ["Sc", 0.9767, 0.6186, 0.864], ["N", 0.1401, 0.8576, 0.8647], ["O", 0.4132, 0.338, 0.9163], ["O", 0.8107, 0.6894, 0.625], ["N", 0.407, 0.1565, 0.8731], ["Al", 0.602, 0.4296, 0.779], ["O", 0.1736, 0.8192, 0.6249], ["O", 0.9998, 0.5005, 0.7244], ["Al", 0.3061, 0.1797, 0.7897], ["O", 0.3229, 0.5231, 0.6809], ["O", 0.1261, 0.2902, 0.6228], ["Al", 0.0369, 0.8485, 0.8979], ["N", 0.3354, 0.1766, 0.9632], ["O", 0.1695, 0.3051, 0.886], ["O", 0.4057, 0.7681, 0.8596], ["N", 0.5664, 0.0413, 0.7696], ["Sc", 0.3837, 0.5502, 0.7563], ["O", 0.6157, 0.7863, 0.6211], ["O", 0.9792, 0.0429, 0.6831], ["O", 0.9147, 0.9118, 0.9021], ["O", 0.1842, 0.3699, 0.8337], ["Al", 0.6858, 0.6564, 0.9505], ["O", 0.9601, 0.1673, 0.8054], ["Al", 0.5457, 0.6091, 0.8938], ["Al", 0.9126, 0.1426, 0.6993], ["O", 0.4498, 0.8991, 0.7169], ["O", 0.3467, 0.7011, 0.9631], ["Al", 0.542, 0.9005, 0.8869], ["O", 0.2064, 0.2553, 0.7765], ["N", 0.6311, 0.7923, 0.8781], ["N", 0.0047, 0.2869, 0.6734], ["O", 0.8255, 0.8692, 0.7873], ["O", 0.6535, 0.2273, 0.7225], ["Sc", 0.9737, 0.6123, 0.6906], ["Al", 0.9551, 0.9958, 0.808], ["Al", 0.4861, 0.1759, 0.8383], ["N", 0.0313, 0.5081, 0.6285], ["N", 0.1873, 0.389, 0.9518], ["N", 0.1216, 0.0167, 0.7345], ["O", 0.5067, 0.8015, 0.6741], ["Al", 0.2975, 0.674, 0.8888], ["O", 0.2685, 0.825, 0.7655], ["O", 0.802, 0.2095, 0.6273], ["Al", 0.5498, 0.7786, 0.8419], ["Al", 0.2703, 0.375, 0.9155], ["Al", 0.6693, 0.8212, 0.6948], ["O", 0.5248, 0.9811, 0.6237], ["O", 0.9969, 0.5135, 0.9612], ["O", 0.9899, 0.6763, 0.7583]]}, "definitions": "The barrier for holes is the channel's valence edge less the insulator's, and that for electrons is the insulator's conduction edge less the channel's. By our own rule, the glass's valence edge passes over one filled level for every 20 anions, which in oxides usually puts it 0.2 to 0.7 eV under the highest, and with nitrogen can put it further. Its conduction edge passes over up to as many empty levels that are spread over fewer than ten atoms.", "run_times": ["r²SCAN and HSE06 on the channel's crystal (4 atoms): 11 s on 16 vCPUs (Intel Xeon).", "melt, quench and vibrations of the glass with PET-MAD, 6 runs (127 atoms): 2,726 to 3,466 s each on 4 vCPUs (AMD EPYC).", "r²SCAN relaxation of the glass in the DFT code, 6 runs (127 atoms): 170 to 368 s each on 16 vCPUs (Intel Xeon).", "levels of the glass in the DFT code, once with HSE06 and twice with dielectric-dependent PBE0, 6 runs (127 atoms): 301 to 495 s each on 16 vCPUs (Intel Xeon).", "melt and quench of the insulator on the channel with PET-MAD, 10 runs (314 atoms): 1,390 to 2,161 s each on 16 vCPUs (AMD EPYC).", "r²SCAN relaxation of the stack in the DFT code, 10 runs (404 atoms): 426 to 884 s each on 16 vCPUs (Intel Xeon)."]}